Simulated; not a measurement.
{"formula": "Pd3B", "space_group": "Pnma", "property": "dilute substitutional solute", "of": {"solute": "Si"}, "method": {"name": "r²SCAN supercell, relaxed in a fixed cell and corrected for its strain", "program": "dft", "known_error": "In pure non-magnetic metals, plain r²SCAN missed 22 measured heats of solution by 0.13 eV on average and up to 0.5, 32 changes of volume by 0.6 Å³ and up to 3.8, with transition metals' the worst, and 18 bindings with a vacancy by 0.07 eV and up to 0.2, and all three heats at saturation were 0.3 to 0.7 eV too high; no compound was checked."}, "notes": ["One atom of Si took the place of one of B or Pd in a supercell of 64 atoms that repeats every 9.7 Å, and the atoms were relaxed in the fixed cell. Each of three unlike sites was calculated.", "An element's sites are numbered in the order in which the structure lists them."], "structure": {"cell": {"a": 5.483, "b": 7.629, "c": 4.862}, "sites": [["Pd", "4c", 0.0387, 0.25, 0.1587], ["Pd", "8d", 0.1791, 0.0718, 0.6762], ["B", "4c", 0.3886, 0.25, 0.9349]], "relaxed_in": "r²SCAN", "starting_structure": "a measured one from the Crystallography Open Database"}, "values": {"replaces": "B", "heat_of_solution_from_its_element_eV": -1.51, "chemical_potential_of_the_replaced_atom_for_that_heat_from_its_element_eV": -0.56, "heat_of_solution_at_saturation_eV": 0.42, "change_of_volume_Å3_per_solute_atom": 7.2}, "ground_state": {"method": "r²SCAN", "program": "dft", "energy_above_hull_meV_per_atom": 0, "magnetic_order": "none"}, "notes_on_the_results": {"notes": ["Its heat of solution on B is −1.51 eV, counted from Si (space group Fd-3m), so dissolving it gives off heat. That is for the growth of the host that favours the solute most, with a chemical potential, counted from the element at 0 K, of −0.56 eV for B, in equilibrium with solid Pd₄B from Alexandria. The heat would be 0.16 eV on Pd2 and 0.62 eV on Pd1, in the growth that favours each. So those differences needn't be site preferences. The Si prefers the site of B to that of Pd2 by 1.74 eV where the host is grown poorest in B, and the site of B to that of Pd2 by 1.47 eV where it is poorest in Pd. At saturation the heat on B is 0.42 eV, with chemical potentials, counted from the elements at 0 K, of −1.73 eV for Si and −0.37 eV for B, in equilibrium with solid Pd₃Si from the Materials Project. The higher the heat at saturation, the less dissolves.", "With the Si on B, relaxing moves the nearest atoms: 6 Pd by 0.14 Å outwards on average. The Si ends 0.07 Å off the site, and as nearest neighbours has 8 Pd at 2.29 to 2.66 Å. By the cell's stress and the host's bulk modulus, each atom of Si would swell the crystal by 7.2 Å³, or 57% of a mean atom's volume. For the fixed cell's strain, 0.03 eV has been taken off its energy there. This state has no moments, and no run started with one on the solute.", "On Pd2 the Si would change the volume by −1.4 Å³, and has 3 B at 2.47 to 2.75 Å and 9 Pd at 2.53 to 2.96 Å. On Pd1 it would change the volume by −0.9 Å³, and has 2 B at 2.29 to 2.42 Å and 7 Pd at 2.59 to 2.72 Å.", "No site between the atoms was calculated. Each cell was relaxed again after the Si had been pushed 0.3 Å off its place, so that no symmetry could hold it. That gained no more than 0.02 eV. A lower form may still have been missed. Zero-point motion and the entropy of vibrations are left out."]}, "run_times": {"this_property": ["Choice of a supercell: 2 s on 16 vCPUs (AMD EPYC).", "r²SCAN single point, 9 runs: from 18 s (16 atoms, 768 k-points) to 6.7 min (64 atoms, 192 k-points) on 16 vCPUs (AMD EPYC), summing to 22 min.", "r²SCAN relaxation in a fixed cell, 9 runs (64 atoms, 3×3×3 k-mesh): from 59 s (4 steps) to 2.7 min (6 steps) on 16 vCPUs, summing to 17 min.", "Together these used 10 vCPU-hours.", "Its runs, timed or not, include those on the perfect crystal, but not any shared ones behind its elements' energies and its competing phases."]}}